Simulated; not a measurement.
{"formula": "H2Te2S4", "space_group": "P1", "property": "effective masses", "method": {"name": "r²SCAN+rVV10 without spin–orbit coupling or phonons, as the bare bands' conductivity masses, averaged over each edge's carriers at 300 K", "program": "The DFT code and BoltzTraP2 26.3.1", "known_error": "We have no test on crystals of molecules, whose masses depend strongly on the functional, and whose real carriers often hop as small polarons."}, "notes": ["A carrier's mass is the harmonic mean over directions.", "The distance to the next band is the least at one k-point, among the states within 0.1 eV of the edge.", "Spin–orbit coupling on its heavy atoms can change the masses markedly.", "Coordinates of k are in the reciprocal axes of the conventional cell."], "caution": "The crystal's structure or ground state is in some doubt; see the notes after the results.", "structure": {"cell": {"a": 4.001, "b": 6.859, "c": 7.21, "alpha": 71.69, "beta": 88.65, "gamma": 73.63}, "sites": [["H", "1a", 0, 0, 0], ["H", "1a", 0.2953, 0.566, 0.4308], ["Te", "1a", 0.4416, 0.3129, 0.1135], ["Te", "1a", 0.5105, 0.7931, 0.645], ["S", "1a", -0.004, 1.0463, 0.6706], ["S", "1a", 0.2945, 0.4876, 0.6284], ["S", "1a", 0.6667, 0.624, 1.0066], ["S", "1a", 0.9734, 0.0106, 0.187]], "relaxed_in": "r²SCAN+rVV10", "starting_structure": "a calculated one from the Open Quantum Materials Database"}, "values": {"electron_mass_mₑ": 0.6, "electron_masses_by_direction_mₑ": {"at 23° from [110]": 0.23, "at 12° from [1−10]": 2.1, "at 9° from the normal to the ab plane": 5.5}, "electron_density_of_states_mass_mₑ": 1.6, "effective_density_of_conduction_states_at_300_K_per_cm3": 5.2e+19, "conduction_bottom_at": "zone-boundary point k = (0, 0.5, 0)", "distance_to_the_next_conduction_band_eV": 0.62, "hole_mass_mₑ": 1.3, "hole_masses_by_direction_mₑ": {"at 11° from [1−11]": 0.57, "at 27° from [10−1]": 3.0, "at 22° from [110]": 5.2}, "hole_density_of_states_mass_mₑ": 2.5, "effective_density_of_valence_states_at_300_K_per_cm3": 1e+20, "valence_top_at": "zone-boundary point k = (0, 0, 0.5)", "distance_to_the_next_valence_band_eV": 0.26}, "ground_state": {"method": "r²SCAN+rVV10", "program": "dft", "energy_above_hull_meV_per_atom": 68, "magnetic_order": "none"}, "notes_on_the_results": {"notes": ["The remaining notes are on the crystal's structure and ground state.", "The crystal's relaxation moved far from the starting structure.", "In our tests on crystals of molecules, so narrow a gap in r²SCAN+rVV10 was typically 25 to 40% narrower than HSE06's, which may itself be too narrow."]}, "run_times": {"this_property": ["r²SCAN+rVV10 single point with band energies, 5 runs (8 atoms, 72 k-points): from 8 s (bands at 299 k-points) to 42 s (bands at 268 k-points) on 16 vCPUs (Intel Xeon), summing to 1.7 min.", "r²SCAN+rVV10 single point with band energies (8 atoms, 72 k-points, bands at 1 k-point): 22 s on 4 vCPUs (Intel Xeon).", "BoltzTraP2, band interpolation and Boltzmann transport (8 atoms, 3 bands, 679 irreducible k-points): 16 s on 4 vCPUs (AMD EPYC).", "Together these used 29 vCPU-minutes."]}}